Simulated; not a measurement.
{"formula": "Ta2PdSe2S4", "space_group": "C2/m", "property": "Seebeck coefficient against doping and temperature", "of": {"carriers": "electrons"}, "method": {"name": "Boltzmann equation at a constant relaxation time, on HSE06's bands with spin–orbit coupling, as our own script fitted them to its levels and r²SCAN's", "program": "The DFT code and BoltzTraP2 26.3.1", "known_error": "In our tests on five undoped semimetals at 300 K, it had the wrong sign in two, and missed the measured coefficients by 8 to 79 μV/K, while it gave another, Fe₂VAl, a false gap of about 1 eV. In later tests with the DFT code on ScAs and WSi₂, whose bands overlap by over 1 eV, it had the right signs, and missed their small coefficients by up to 7 μV/K. Our only test on a doped crystal whose bands overlap by over 0.1 eV in r²SCAN was Cu₃SbSe₄, which is really a semiconductor, and there it missed measured coefficients by up to 370 μV/K. Our checks add no k-points between the lines that a note describes, so a value can occasionally be off by several times what they show, above all where many bands cross near an edge, as in a supercell."}, "notes": ["Each mass is that of one parabolic band with as many electrons and the same conductivity or Seebeck coefficient. Those are of the electrons alone, and count the undoped crystal's own among them.", "While one sign of carrier conducts, the coefficient depends on how the relaxation time changes with energy, and not on its length. The second set of values has scattering in proportion to the density of states, which in doped crystals missed measurements by more, nearly always falling short, and sometimes had the wrong sign. Among undoped semimetals it had the measured sign in CoSi, NbP, NbAs, TaAs and ScAs, but on r²SCAN's bands not in Fe₂VAl.", "Doping only moves the Fermi level in the static crystal's bands, which is crude at 10²¹ per cm³. Phonon drag and polarons are left out, and whether the crystal can be so doped or so heated isn't calculated."], "caution": "Some of these results are doubtful; see the notes after them.", "structure": {"cell": {"a": 12.204, "b": 3.308, "c": 10.013, "beta": 114.87}, "sites": [["Pd", "2a", 0, 0, 0], ["Ta", "4i", 0.3171, 0, 0.705], ["Se", "4i", 0.0041, 0, 0.2476], ["S", "4i", 0.2097, 0, 0.1269], ["S", "4i", 0.3336, 0, 0.4544]], "relaxed_in": "r²SCAN+rVV10", "starting_structure": "a calculated one, made by putting other elements into a structure from the Materials Project or the Crystallography Open Database and relaxing it with the learned potential PET-OMat"}, "values": {"net_doping_per_cm3": [1e+18, 1e+19, 1e+20, 1e+21], "seebeck_coefficient_microvolt_per_K": {"300 K": [-21, -22, -29, -20], "600 K": [-13, -14, -23, -38], "900 K": [-7, -7, -16, -45]}, "seebeck_coefficient_with_scattering_by_density_of_states_microvolt_per_K": {"300 K": [76, 76, 62, -34], "600 K": [66, 66, 62, -30], "900 K": [61, 61, 59, -9]}, "seebeck_coefficient_by_axis_microvolt_per_K": {"best conducting": {"300 K": [-21, -21, -28, -19], "600 K": [-11, -12, -21, -36], "900 K": [-3, -4, -12, -42]}, "second": {"300 K": [-21, -22, -27, -26], "600 K": [-18, -19, -27, -49], "900 K": [-22, -23, -31, -62]}, "third": {"300 K": [null, null, -66, -33], "600 K": [null, null, null, -56], "900 K": [null, null, null, -75]}}, "conductivity_over_relaxation_time_1e18_per_ohm_m_s": {"300 K": [36, 36, 38, 64], "600 K": [41, 41, 42, 64], "900 K": [47, 47, 47, 65]}, "conductivity_over_relaxation_time_by_axis_1e18_per_ohm_m_s": {"best conducting": {"300 K": [93, 94, 99, 170], "600 K": [110, 110, 110, 170], "900 K": [120, 120, 120, 170]}, "second": {"300 K": [12, 12, 12, 20], "600 K": [13, 13, 13, 21], "900 K": [15, 15, 15, 22]}, "third": {"300 K": [null, null, 2.1, 4.8], "600 K": [null, null, null, 4.8], "900 K": [null, null, null, 4.8]}}, "undoped_seebeck_coefficient_microvolt_per_K": {"300 K": -21, "600 K": -13, "900 K": -6}, "undoped_seebeck_coefficient_with_scattering_by_density_of_states_microvolt_per_K": {"300 K": 76, "600 K": 66, "900 K": 61}, "undoped_seebeck_coefficient_by_axis_microvolt_per_K": {"best conducting": {"300 K": -20, "600 K": -11, "900 K": -3}, "second": {"300 K": -21, "600 K": -18, "900 K": -22}, "third": {"300 K": null, "600 K": null, "900 K": null}}, "undoped_conductivity_over_relaxation_time_1e18_per_ohm_m_s": {"300 K": 36, "600 K": 41, "900 K": 47}, "undoped_conductivity_over_relaxation_time_by_axis_1e18_per_ohm_m_s": {"best conducting": {"300 K": 93, "600 K": 110, "900 K": 120}, "second": {"300 K": 12, "600 K": 13, "900 K": 15}, "third": {"300 K": null, "600 K": null, "900 K": null}}, "undoped_carriers_of_each_sign_per_cm3": {"300 K": 1.7e+20, "600 K": 2.2e+20, "900 K": 2.7e+20}, "fermi_level_above_the_conduction_band_bottom_eV": {"300 K": [0.05, 0.05, 0.07, 0.19], "600 K": [0.03, 0.03, 0.05, 0.2], "900 K": [0.01, 0.01, 0.03, 0.2]}, "conductivity_mass_in_electron_masses": {"300 K": [0.42, 0.42, 0.43, 0.5], "600 K": [0.46, 0.46, 0.46, 0.52], "900 K": [0.49, 0.49, 0.5, 0.55]}, "seebeck_mass_in_electron_masses": {"300 K": [2.1, 2.1, 2.1, 1.1], "600 K": [1.7, 1.7, 1.6, 1.1], "900 K": [1.4, 1.4, 1.4, 1.0]}, "highest_power_factor_over_relaxation_time_1e10_W_per_m_K2_s": {"300 K": 5.1, "600 K": 9.5, "900 K": 13}, "doping_at_that_power_factor_per_cm3": {"300 K": 4e+20, "600 K": 8e+20, "900 K": 1e+21}, "seebeck_coefficient_at_that_power_factor_microvolt_per_K": {"300 K": -33, "600 K": -41, "900 K": -45}, "overlap_of_these_bands_eV": 0.27}, "ground_state": {"method": "r²SCAN+rVV10", "program": "dft", "energy_above_hull_meV_per_atom": 0, "magnetic_order": "none"}, "notes_on_the_results": {"notes": ["The bands are r²SCAN's, corrected by a fit to HSE06's own levels at 54 k-points. Near the edges the fit misses a point that is left out of it by about 20 meV, on average.", "The bands have an overlap of 0.27 eV, against an overlap of 0.43 eV in r²SCAN with spin–orbit coupling. A narrow gap or an overlap can change much with the method, and these results with it. HSE06 was made self-consistent on a thin k-mesh, which can widen a narrow gap by about 0.05 eV.", "Within 0.3 eV of their bottom, the conduction bands have minima at a point near k = (0.6, 0, −0.23) (2 valleys) and at a point near k = (0.01, 0.47, 0.49) (2 valleys, 0.03 eV higher). Here k is in the reciprocal axes of the conventional cell. Valleys with a barrier of under 15 meV between them count as one. Where two bands cross, the interpolation can make the crossing look like a valley.", "The sums count the calculated bands' states within 1.2 eV of the band edges, with BoltzTraP2's limit on the Fermi function's argument (fd._FD_XMAX) set to 60. For the second set, our script finds the mean squared velocity at each energy in bins of 0.005 meV, on up to eight randomly shifted k-meshes.", "BoltzTraP2 interpolated the bands from 1,621 k-points that symmetry leaves distinct, and misses further points near the edges by about 2 meV. The crystal's lattice planes lie up to 9.1 Å apart, so each k-point near a band edge was put on a line of 12 across the zone, at right angles to those planes. As a check, the sums were repeated with lines of half as many, and with a Fourier series that is smoother from one line to the next, and on a coarser mesh of the interpolated bands, each time with other random shifts. That changes the given tables of Seebeck coefficients and conductivities by 1% or less, with a coefficient's size taken as at least 86 μV/K and at most 500. The values along an axis are null wherever it conducts under 2% as well as the best, since the fit's errors of a few meV can exceed the bands' own dispersion along it.", "If the real crystal has a gap, even HSE06 may leave it too narrow or closed, since the structure was relaxed without one, which can move the bonds that set it.", "The undoped crystal's own electrons and holes change the coefficient by 10 μV/K or more up to 10²¹ per cm³ at 300 K, up to 10²¹ at 600 K and up to 10²¹ at 900 K, and the second set's often at heavier doping and lower temperature too. Those values hang on the overlap, and on giving electrons and holes the same relaxation time.", "The undoped values hang on the overlap, and the coefficient above all on the assumption that electrons and holes have the same relaxation time. At 300, 600 and 900 K the two sets disagree even in its sign, so the bands alone don't settle it.", "The values without an axis are for grains of all orientations side by side. In so low a symmetry the axes are the conductivity's principal ones, which are found anew at each doping and temperature. It can conduct under 5% as well along the third as it does at best, so the coefficient there is of little use, and a few carriers of the other sign can set it.", "The highest power factor is sought among the dopings of 10¹⁷ to 10²¹ per cm³ that give the coefficient the carriers' own sign, and leave the Fermi level within 0.5 eV of the overlap. At 900 K it is still rising at one of those limits. At 300, 600 and 900 K its coefficient is under 100 μV/K in size, so the carriers' own conduction of heat would leave a poor thermoelectric."]}, "run_times": {"this_property": ["r²SCAN single point (9 atoms, 54 k-points): 9 s on 4 vCPUs (Intel Xeon).", "r²SCAN single point (9 atoms, 480 k-points): 12 s on 16 vCPUs (Intel Xeon).", "r²SCAN single point with band energies, 2 runs (9 atoms, 288 k-points): 10 s (bands at 346 k-points) and 25 s (bands at 1,215 k-points) on 16 vCPUs.", "r²SCAN single point with band energies, 2 runs (9 atoms, 288 k-points): 25 s (bands at 25 k-points) and 26 s (bands at 10 k-points) on 4 vCPUs (Intel Xeon).", "r²SCAN+SOC single point with band energies, 10 runs (9 atoms, 300 k-points): from 20 s (bands at 60 k-points) to 55 s (bands at 130 k-points) on 16 vCPUs, summing to 5.7 min.", "Gaussian-process model of a hybrid's correction to the bands, 4 runs: 1 s each on 4 vCPUs (Intel Xeon), summing to 4 s.", "HSE06+SOC single point with band energies, 3 runs (9 atoms, 30 k-points, light settings): from 88 s (bands at 12 k-points) to 93 s (bands at 18 k-points) on 16 vCPUs (Intel Xeon), summing to 4.5 min.", "r²SCAN+SOC single point with band energies, 8 runs (9 atoms, 300 k-points): from 76 s (bands at 134 k-points) to 2.2 min (bands at 135 k-points) on 16 vCPUs (Intel Xeon), summing to 13 min.", "BoltzTraP2, band interpolation and Boltzmann transport, 2 runs (9 atoms, 5 bands, 1,621 irreducible k-points): 1.9 to 2.4 min each on 16 vCPUs (AMD EPYC).", "BoltzTraP2, band interpolation and Boltzmann transport, 2 runs (9 atoms, 5 bands): 44 s (1,621 irreducible k-points) and 65 s (1,164 irreducible k-points) on 4 vCPUs (AMD EPYC).", "BoltzTraP2, band interpolation and search for valleys (9 atoms, 5 bands, 551 irreducible k-points): 32 s on 4 vCPUs (AMD EPYC).", "Together these used 7.7 vCPU-hours."]}}